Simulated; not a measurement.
{"formula": "Mg2MnTe3", "space_group": "Cc", "property": "band gap and magnetic moments under pressure", "method": {"name": "r²SCAN+rVV10, from cells of slightly less and more volume with the shape and atoms relaxed, at 0 K", "program": "dft", "known_error": "In our tests of r²SCAN on nine mostly stiff crystals without moments, the gap's dE/d ln V was on average 1.0 eV from the measured one and its dE/dP 7 meV per GPa, though a soft crystal's error per GPa can be many times that, and those tests say nothing of a magnet's slopes."}, "notes": ["The slopes leave out spin–orbit coupling, which can change them.", "The remaining notes are on the crystal's structure and ground state.", "Without a U, the gap in r²SCAN+rVV10 of a compound with moments on an open d shell can be several times too narrow.", "With spin–orbit coupling a gap in r²SCAN+rVV10 is usually too narrow, so it needn't be nearer the real one than the gap without.", "r²SCAN+rVV10 can choose the wrong magnetic order, or give one to a crystal that really has none."], "caution": "The crystal's structure or ground state is in some doubt; see the notes after the results.", "structure": {"cell": {"a": 7.832, "b": 13.558, "c": 7.817, "beta": 109.44}, "sites": [["Mg", "4a", 0, 0.0835, 0], ["Mg", "4a", -0.0004, 0.2514, 0.4998], ["Mn", "4a", 0.4997, 0.0822, 0.5], ["Te", "4a", 0.1217, 0.4197, 0.3702], ["Te", "4a", 0.1229, 0.2532, 0.8773], ["Te", "4a", 0.13, 0.0839, 0.3776]], "relaxed_in": "r²SCAN+rVV10", "starting_structure": "a calculated one from the Alexandria database"}, "values": {"gap_slope_with_pressure_meV_per_GPa": -43.2, "gap_slope_with_log_volume_eV": 1.73, "least_direct_gap_slope_with_log_volume_eV": 1.4, "log_moment_slope_with_log_volume": 0.11, "hydrostatic_bulk_modulus_GPa": 40.0}, "ground_state": {"method": "r²SCAN+rVV10", "program": "dft", "energy_above_hull_meV_per_atom": 16, "band_gap_eV": 2.52, "band_gap_with_spin_orbit_eV": 2.33, "magnetic_order": "antiferromagnetic"}, "notes_on_the_results": {"notes": ["With 2% less and more volume (steps of 0.02 in ln V), and the shape and atoms relaxed, in the same magnetic order, the pressure changes by +0.83 and −0.77 GPa, which is a bulk modulus of 40.0 GPa. Each 1% of volume changes a by 0.33%, b by 0.34% and c by 0.33%, and the angles too.", "The r²SCAN+rVV10 gap changes by −35 meV when squeezed and by +34 meV when stretched, so dE/d ln V is 1.73 eV and dE/dP is −43.2 meV per GPa.", "The least direct gap changes by −29 meV when squeezed and by +27 meV when stretched, so its dE/d ln V is 1.40 eV and its dE/dP is −35.1 meV per GPa.", "The integral of the spin density's size, which is 0.82 μB per atom, changes by −0.22% when squeezed and by +0.21% when stretched, so d ln m/d ln V is 0.11.", "The remaining notes are on the crystal's structure and ground state.", "The ground state's band edges weren't searched for again with spin–orbit coupling, so its gap with that may be too wide."]}, "run_times": {"this_property": ["r²SCAN+rVV10 relaxation in a fixed cell, 9 runs (24 atoms, 60 k-points, spin-polarised): from 81 s (3 steps) to 2.6 min (4 steps) on 16 vCPUs (AMD EPYC), summing to 17 min.", "r²SCAN+rVV10 single point with band energies, 3 runs (24 atoms, 60 k-points, bands at 37 k-points, spin-polarised): 59 to 97 s each on 16 vCPUs (AMD EPYC), summing to 4.0 min.", "Together these used 5.5 vCPU-hours."]}}